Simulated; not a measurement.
{"formula": "TiSnO4", "space_group": "I4_1md", "property": "Pockels effect", "method": {"name": "r²SCAN perturbation theory for χ⁽²⁾, the Raman tensors, the Born charges and the vibrations at Γ, in a clamped cell at 0 K and at low optical frequency", "program": "The DFT code, with our own scripts for combining those by Veithen, Gonze and Ghosez's formula", "known_error": "In our tests on ten bulk crystals with gaps over 1.5 eV in r²SCAN, a main entry was typically 16% from the measured one and 0.6 to 1.3 times it, but three or four times off against films of AlN and GaN, and other entries were rougher."}, "notes": ["r is in Voigt's notation, with x, y and z along a, b and c. Symmetry gives the entries that aren't listed, and all change sign in the inverted crystal.", "Each largest value is over all polarisations of the light and directions of the field. The field's sense, which isn't given, is the one that makes r positive, and its parts' signs follow that.", "A field E changes the refractive index n by −n³rE/2.", "Where a cation has a lone pair, as Pb, Bi and Sn can, r²SCAN can greatly overstate the polar distortion, as it did in PbTiO₃ and Sn₂P₂S₆.", "The values leave out spin–orbit coupling.", "The remaining notes are on the crystal's structure and ground state.", "The gap in r²SCAN is typically 20 to 30% too narrow, by our tests."], "structure": {"cell": {"a": 6.618, "c": 6.177}, "sites": [["Ti", "4a", 0, 0, 0], ["Sn", "4a", 0, 0, 0.4978], ["O", "8b", 0, 0.1932, 0.7589], ["O", "8b", 0, 0.1965, 0.2363]], "relaxed_in": "r²SCAN", "starting_structure": "a calculated one from the Alexandria database"}, "values": {"largest_r_pm_per_V": 4.49, "largest_n3r_pm_per_V": 57.5, "largest_n3r_over_the_permittivity_along_the_field_pm_per_V": 0.77, "of_the_largest_r": {"light_polarised": "at θ = 47° from z, at any φ", "field": "at θ = 87° from z and at the light's φ plus 180°", "electrons_part_pm_per_V": -0.08, "ions_part_pm_per_V": 4.57, "clamped_permittivity_along_the_field": 137.0, "vibrations_that_give_most": [{"frequency_cm-1": 79, "part_pm_per_V": 4.69, "kinetic_energy": "57% on Ti and 33% on Sn"}, {"frequency_cm-1": 148, "part_pm_per_V": 0.65, "kinetic_energy": "61% on O, 25% on Ti and 15% on Sn"}]}, "of_the_largest_n3r_over_the_permittivity": {"light_polarised": "along c", "field": "along c", "refractive_index": 2.416, "r_pm_per_V": 1.44, "electrons_part_pm_per_V": 0.41, "ions_part_pm_per_V": 1.02, "clamped_permittivity_along_the_field": 26.3, "vibrations_that_give_most": [{"frequency_cm-1": 335, "part_pm_per_V": 0.57, "kinetic_energy": "73% on O and 26% on Sn"}, {"frequency_cm-1": 385, "part_pm_per_V": 0.53, "kinetic_energy": "77% on Ti and 17% on Sn"}]}, "r_pm_per_V": {"r51": -4.49, "r13": 1.74, "r33": -1.44}, "electrons_parts_pm_per_V": {"r51": 0.07, "r13": 0.08, "r33": -0.41}, "ions_parts_pm_per_V": {"r51": -4.56, "r13": 1.66, "r33": -1.02}, "refractive_indices_for_light_polarised": {"across c": 2.264, "along c": 2.416}}, "ground_state": {"method": "r²SCAN", "program": "dft", "energy_above_hull_meV_per_atom": 49, "magnetic_order": "none"}, "notes_on_the_results": {"notes": ["The electrons' response keeps r²SCAN's own gap, which is about 2.2 eV on its k-mesh, though a mesh can miss the band edges. The cell is clamped, as above its acoustic resonances, so the part that a piezoelectric strain adds is left out.", "The product n³r is largest for about the same light and field as r.", "The remaining notes are on the crystal's structure and ground state.", "Another structure of this formula, one from the Materials Project in space group Cmmm, lies 24 meV per atom below the crystal."]}, "run_times": {"this_property": ["r²SCAN DFPT Raman tensors and χ⁽²⁾ with their ground state (12 atoms, 4×4×4 k-mesh, further k-points of its own for the field's response): 53 s on 16 vCPUs (AMD EPYC).", "r²SCAN DFPT Γ-point phonons, permittivity and Born charges with their ground state (12 atoms, 5×5×5 k-mesh, further k-points of its own for the field's response): 26 s on 16 vCPUs (AMD EPYC).", "r²SCAN DFPT Γ-point phonons with their ground state (12 atoms, 8×8×8 k-mesh): 53 s on 16 vCPUs (AMD EPYC).", "Together these used 35 vCPU-minutes."]}}